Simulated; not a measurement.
{"formula": "CsClO4", "space_group": "F-43m", "property": "spin–orbit splittings at the band edges", "method": {"name": "r²SCAN with spin–orbit coupling", "program": "dft", "known_error": "In our tests on 11 semiconductors with no atom heavier than tellurium, r²SCAN's split-off energies were typically 5% under the measured ones (in Carrier and Wei, arXiv:cond-mat/0403409), while its gaps are usually too narrow, and its spin splittings have had only one test against measurement (Sakano et al., arXiv:1205.3005)."}, "notes": ["The bands, and so the gap, were made self-consistent with spin–orbit coupling, with no atom moved.", "The remaining notes are on the crystal's structure and ground state.", "A real form can lie above another if it is made at high pressure or temperature. DFT can also misrank two forms, as r²SCAN puts rutile above anatase, and hcp Co above bcc.", "The gap in r²SCAN is typically 20 to 30% too narrow, by our tests."], "caution": "The crystal's structure or ground state is in some doubt; see the notes after the results.", "values": {"r²SCAN_gap_without_the_coupling_eV": 6.31, "r²SCAN_gap_with_the_coupling_eV": 6.31, "valence_top_at": "Γ", "conduction_bottom_at": "Γ", "valence_spin_splitting_meV": 0, "conduction_spin_splitting_meV": 0, "conduction_spin_splitting_coefficient_α_eV_Å": "under 0.05"}, "structure": {"cell": {"a": 7.895}, "sites": [["Cs", "4a", 0, 0, 0], ["Cl", "4b", 0.5, 0.5, 0.5], ["O", "16e", 0.3939, 0.3939, 0.3939]], "relaxed_in": "r²SCAN", "starting_structure": "a calculated one from the Materials Project"}, "ground_state": {"method": "r²SCAN", "program": "dft", "energy_above_hull_meV_per_atom": 32, "magnetic_order": "none"}, "notes_on_the_results": {"notes": ["Without the coupling, the valence edge at L has three levels within 289 meV. With it, the second pair of levels there lies 282 meV lower than the first, and the third 297 meV lower. The closest fit to one threefold level has a split-off energy of 22 meV. That doesn't count as a value, since unrelated levels can fit so small an energy by chance.", "Without the coupling, the conduction edge isn't a threefold level that lies clear of the other bands, so it gets no split-off energy.", "Spins at the valence edge: the band's two branches lie within 1 meV of each other. At Γ the level is fourfold, or nearly, so no one linear coefficient describes it.", "Spins at the conduction edge: the band's two branches lie within 1 meV of each other. Near Γ they have no splitting that is linear in k, or one with a coefficient under 0.05 eV Å.", "The remaining notes are on the crystal's structure and ground state.", "Another structure of this formula, one from the Materials Project in space group Pnma, lies 15 meV per atom below the crystal."]}, "run_times": {"this_property": ["r²SCAN+SOC single point with band energies (6 atoms, 4×4×4 k-mesh, with a search for the band edges over many further k-points): 6 s on 16 vCPUs (AMD EPYC)."]}}